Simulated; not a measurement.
{"formula": "Cs2NaSnSb2", "space_group": "Ibam", "property": "Bader charges", "method": {"name": "r²SCAN+rVV10, with Bader's analysis of the density", "program": "our DFT code", "known_error": "In our tests on over 100 crystals, our DFT code's and VASP's mean charges of an element differed by 0.01 e in the median, and by about 0.3 e at most, in perchlorates, where our DFT code's match a calculation with all the electrons."}, "notes": ["A Bader charge is not an oxidation state: in a salt it's usually smaller, and in an alloy it also counts how the atoms share the space.", "Our own script averages the atoms' charges, and gives any maximum of the density on a bond between two like atoms of a non-metal or metalloid to those atoms.", "Electrons between the atoms, as in an electride, count as an atom's unless the density has a maximum there.", "The values leave out spin–orbit coupling."], "structure": {"cell": {"a": 7.444, "b": 17.083, "c": 7.449}, "sites": [["Cs", "8j", 0.2353, 0.1723, 0], ["Na", "4a", 0, 0, 0.25], ["Sn", "4b", 0.5, 0, 0.25], ["Sb", "8j", 0.2281, 0.405, 0]], "relaxed_in": "r²SCAN+rVV10", "starting_structure": "a calculated one from the Open Quantum Materials Database"}, "values": {"mean_charges_e": {"Cs": 0.68, "Na": 0.79, "Sn": 0.22, "Sb": -1.18}, "mean_basin_volumes_Å3": {"Cs": 43.5, "Na": 10.9, "Sn": 29.5, "Sb": 54.3}}, "ground_state": {"method": "r²SCAN+rVV10", "program": "our DFT code", "energy_above_hull_meV_per_atom": 0, "magnetic_order": "none"}, "run_times": {"this_property": ["Our DFT code, r²SCAN+rVV10 single point with Bader charges (12 atoms, 200 k-points): 39 s on 16 vCPUs (Intel Xeon)."]}}